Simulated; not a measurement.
{"formula": "TaI2Cl3", "space_group": "P-1", "property": "point defect", "of": {"defect": "W on Ta's site"}, "method": {"name": "HSE06 supercell at one k-point, with the atoms held where r²SCAN+rVV10 left them after a search in PBEsol, and corrected for its size", "program": "VASP 6.6.1, with our DFT code for the band gap and the permittivities, and pydefect 0.10.1 for the correction"}, "notes": ["Charges from +1 to −3 were calculated, in a supercell of 48 atoms whose images lie 12.0 Å apart. There, at one mean-value k-point, away from Γ, VASP relaxed 22 defect structures with PBEsol, and then, with r²SCAN+rVV10, the best at each charge that the defect held. A relaxation stops, often at its first step in the second functional, once it is predicted to gain under 4 meV more in the first or 8 meV in the second, and that gain is counted. One that runs out of steps may have up to 50 meV left. The size correction (after Kumagai and Oba) uses a static permittivity of 4.9 to 8.1 by axis.", "Where W has a partly filled d or f shell, its levels are less sure, since its structures and spins come from semilocal functionals, and a hybrid too can misplace such a shell.", "Each charge's spin was chosen at a k-point that splits degenerate levels, and in PBEsol unless another came close there, so a higher one may be the true one. Only the nearest neighbours are listed, so longer bonds may be left out.", "Spin–orbit coupling is left out, though it is strong in the 5d shell of W, so any level or spin that involves that shell is less sure.", "The remaining notes are on the crystal's structure and ground state.", "With spin–orbit coupling a gap in r²SCAN+rVV10 is usually too narrow, so it needn't be nearer the real one than the gap without."], "caution": "Some of these results are doubtful; see the notes after them.", "structure": {"cell": {"a": 6.223, "b": 6.971, "c": 10.429, "alpha": 109.41, "beta": 91.84, "gamma": 112.48}, "sites": [["Ta", "2i", 0.1092, 0.2384, 0.2195], ["I", "2i", 0.2911, 0.1741, 0.9622], ["I", "2i", 0.4962, 0.6072, 0.3456], ["Cl", "2i", 0.0983, 0.783, 0.6057], ["Cl", "2i", 0.0779, 0.5803, 0.8567], ["Cl", "2i", 0.2706, 0.0045, 0.2522]], "relaxed_in": "r²SCAN+rVV10", "starting_structure": "a calculated one from the Open Quantum Materials Database"}, "values": {"host_band_gap_eV": 2.44, "stable_charges": [1, 0, -1], "transition_levels": [{"charges": "+1/0", "above_valence_band_eV": 0.53, "below_conduction_band_eV": 1.92}, {"charges": "0/-1", "above_valence_band_eV": 1.96, "below_conduction_band_eV": 0.49}]}, "ground_state": {"method": "r²SCAN+rVV10", "program": "our DFT code", "energy_above_hull_meV_per_atom": 15, "magnetic_order": "none"}, "notes_on_the_results": {"notes": ["VASP then ran HSE06 on three of the defect's structures and on the perfect cell, with the atoms held. Those are the states that were stable in r²SCAN or might become so, with any other spin that lay lowest in PBEsol but that neither of the two could hold, and the hybrid hasn't tested any other charge. The valence-band top is the perfect cell's highest level, moved by r²SCAN's step from its k-point to the true top, and the gap of 2.4 eV is HSE06's by our DFT code. These values leave out spin–orbit coupling, which narrows the ground state's gap by 0.23 eV.", "As the Fermi level rises through the gap, the defect's charge goes from +1 to 0, then −1. (+1/0) lies 0.53 eV above the valence-band top and 1.92 eV below the conduction-band bottom. (0/−1) lies 1.96 eV above the valence-band top and 0.49 eV below the conduction-band bottom.", "Counting from the valence-band top, the study from r²SCAN+rVV10's energies, in the same gap, has (+1/0) at 0.76 eV; (0/−1) at 2.04 eV.", "At a charge of +1, it has 3 Cl at 2.26 to 2.29 Å and 3 I at 2.58 to 2.86 Å, where Ta had 3 Cl at 2.28 to 2.32 Å and 3 I at 2.64 to 2.94 Å. At a charge of 0, with one unpaired electron and 83% of the atoms' spin on one W, it has 3 Cl at 2.28 Å and 3 I at 2.63 to 2.87 Å, where Ta had 3 Cl at 2.28 to 2.32 Å and 3 I at 2.64 to 2.94 Å. At a charge of −1, with two unpaired electrons and 90% of the atoms' spin on one W, it has 3 Cl at 2.30 to 2.33 Å and 3 I at 2.71 to 2.88 Å, where Ta had 3 Cl at 2.28 to 2.32 Å and 3 I at 2.64 to 2.94 Å.", "HSE06 often makes so wide a gap too narrow, by a few tenths of an eV or, in the widest, by over 2 eV, so levels may lie further from one edge or both than is given, and one just inside the true gap may be missed.", "The remaining notes are on the crystal's structure and ground state.", "The crystal's relaxation moved far from the starting structure.", "In our tests on crystals of molecules, so narrow a gap in r²SCAN+rVV10 was typically 25 to 40% narrower than HSE06's."], "on_the_method": {"known_error": "Twenty donors' levels were 0.13 eV from measured ones on average, but the eight deeper than 0.1 eV were 0.3 off and the worst 1.2."}}, "run_times": {"this_property": ["Our DFT code, r²SCAN single point (12 atoms, 24 k-points): 11 s on 4 vCPUs (Intel Xeon).", "Our DFT code, r²SCAN single point (12 atoms, 120 k-points): 15 s on 16 vCPUs (Intel Xeon).", "Our DFT code, r²SCAN single point with band energies, 2 runs (12 atoms, 24 k-points): 10 s (bands at 38 k-points) and 11 s (bands at 77 k-points) on 16 vCPUs (Intel Xeon).", "Our DFT code, r²SCAN single point with band energies, 2 runs (12 atoms): 17 s (24 k-points, bands at 15 k-points) and 36 s (60 k-points, bands at 4 k-points) on 4 vCPUs (Intel Xeon).", "Our DFT code, HSE06 single point with band energies (12 atoms, 24 k-points, bands at 3 k-points): 4.4 min on 16 vCPUs (Intel Xeon).", "Our DFT code, r²SCAN DFPT Γ-point phonons, permittivity and Born charges with their ground state (12 atoms, 48 k-points, further k-points of its own for the field's response): 78 s on 16 vCPUs (Intel Xeon).", "pydefect, finite-size charge corrections, 26 runs: 1 to 3 s each on 4 vCPUs, summing to 54 s.", "Its runs, timed or not, include those on the perfect crystal, and the semilocal search for the defect's structures."]}}